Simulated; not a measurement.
{"formula": "ScGaAl2O6", "space_group": "C2/c", "property": "infrared spectrum", "method": {"name": "r²SCAN, from the harmonic vibrations at Γ and the Born charges", "program": "dft", "known_error": "In our tests of r²SCAN on 200 measured infrared and Raman lines of 41 crystals, half of the frequencies were within 1.6% and nine in ten within 7%, soft ones worst, but no intensity was compared with a measurement."}, "notes": ["By symmetry, the optical modes are 14Ag + 16Bg, seen in Raman spectra alone; and 13Au + 14Bu, seen in infrared spectra alone.", "Only a few kinds of bond are examined in naming a mode's motion, so it may also stretch others.", "The lines are at their harmonic, transverse frequencies. Stability away from Γ wasn't calculated. Intensities are areas, averaged over directions and for a mole of the formula as it's written. A relative one has the largest as 100, and is null where symmetry forbids the line. Brackets give the direction of the field that is absorbed. Only the main shares of the kinetic energy are given.", "The remaining notes are on the crystal's structure and ground state.", "The gap in r²SCAN is typically 20 to 30% too narrow, by our tests."], "caution": "Some of these results are doubtful; see the notes after them.", "values": {"infrared_active_lines": 27, "strongest_line_cm-1": 685, "its_intensity_km_per_mol": 1228, "total_intensity_km_per_mol": 8062, "highest_polar_longitudinal_frequency_cm-1": 901, "lines": [{"frequency_cm-1": 113, "symmetry": "Bg", "relative_intensity": null, "raman_active": true, "kinetic_energy": "Sc 36%, Ga 30%, O 17%"}, {"frequency_cm-1": 154, "symmetry": "Bu (⊥ b)", "relative_intensity": 0, "raman_active": false, "kinetic_energy": "Sc 44%, Ga 40%"}, {"frequency_cm-1": 156, "symmetry": "Bg", "relative_intensity": null, "raman_active": true, "kinetic_energy": "Ga 54%, Sc 39%"}, {"frequency_cm-1": 167, "symmetry": "Ag", "relative_intensity": null, "raman_active": true, "kinetic_energy": "Ga 86%"}, {"frequency_cm-1": 180, "symmetry": "Bg", "relative_intensity": null, "raman_active": true, "kinetic_energy": "Ga 64%, O 19%"}, {"frequency_cm-1": 204, "symmetry": "Ag", "relative_intensity": null, "raman_active": true, "kinetic_energy": "Al 51%, O 46%"}, {"frequency_cm-1": 206, "symmetry": "Au (∥ b)", "relative_intensity": 20, "raman_active": false, "kinetic_energy": "Ga 65%, O 21%"}, {"frequency_cm-1": 214, "symmetry": "Bg", "relative_intensity": null, "raman_active": true, "kinetic_energy": "O 73%, Al 21%"}, {"frequency_cm-1": 217, "symmetry": "Bu (⊥ b)", "relative_intensity": 27, "raman_active": false, "kinetic_energy": "O 60%, Sc 17%"}, {"frequency_cm-1": 222, "symmetry": "Ag", "relative_intensity": null, "raman_active": true, "kinetic_energy": "O 38%, Sc 35%, Al 27%"}, {"frequency_cm-1": 234, "symmetry": "Bu (⊥ b)", "relative_intensity": 23, "raman_active": false, "kinetic_energy": "Sc 33%, Al 26%, O 25%"}, {"frequency_cm-1": 257, "symmetry": "Bu (⊥ b)", "relative_intensity": 3, "raman_active": false, "kinetic_energy": "O 87%"}, {"frequency_cm-1": 259, "symmetry": "Au (∥ b)", "relative_intensity": 17, "raman_active": false, "kinetic_energy": "O 44%, Sc 31%, Al 23%"}, {"frequency_cm-1": 278, "symmetry": "Bg", "relative_intensity": null, "raman_active": true, "kinetic_energy": "O 50%, Al 39%"}, {"frequency_cm-1": 298, "symmetry": "Ag", "relative_intensity": null, "raman_active": true, "kinetic_energy": "O 57%, Sc 25%"}, {"frequency_cm-1": 300, "symmetry": "Au (∥ b)", "relative_intensity": 2, "raman_active": false, "kinetic_energy": "O 89%"}, {"frequency_cm-1": 309, "symmetry": "Bu (⊥ b)", "relative_intensity": 0, "raman_active": false, "kinetic_energy": "Ga 47%, Al 24%"}, {"frequency_cm-1": 313, "symmetry": "Ag", "relative_intensity": null, "raman_active": true, "kinetic_energy": "O 73%, Al 18%"}, {"frequency_cm-1": 313, "symmetry": "Bg", "relative_intensity": null, "raman_active": true, "kinetic_energy": "O 64%, Sc 25%"}, {"frequency_cm-1": 337, "symmetry": "Bg", "relative_intensity": null, "raman_active": true, "kinetic_energy": "O 74%"}, {"frequency_cm-1": 345, "symmetry": "Bu (⊥ b)", "relative_intensity": 33, "raman_active": false, "kinetic_energy": "O 76%, Al 19%"}, {"frequency_cm-1": 367, "symmetry": "Au (∥ b)", "relative_intensity": 0, "raman_active": false, "kinetic_energy": "O 80%, Al 17%"}, {"frequency_cm-1": 374, "symmetry": "Au (∥ b)", "relative_intensity": 16, "raman_active": false, "kinetic_energy": "O 71%, Al 17%"}, {"frequency_cm-1": 375, "symmetry": "Bg", "relative_intensity": null, "raman_active": true, "kinetic_energy": "O 61%, Sc 27%"}, {"frequency_cm-1": 388, "symmetry": "Bu (⊥ b)", "relative_intensity": 17, "raman_active": false, "kinetic_energy": "O 90%"}, {"frequency_cm-1": 388, "symmetry": "Ag", "relative_intensity": null, "raman_active": true, "kinetic_energy": "O 84%"}, {"frequency_cm-1": 411, "symmetry": "Au (∥ b)", "relative_intensity": 5, "raman_active": false, "kinetic_energy": "Al 44%, O 43%"}, {"frequency_cm-1": 413, "symmetry": "Bu (⊥ b)", "relative_intensity": 55, "raman_active": false, "kinetic_energy": "O 55%, Sc 21%, Al 17%"}, {"frequency_cm-1": 415, "symmetry": "Ag", "relative_intensity": null, "raman_active": true, "kinetic_energy": "O 86%"}, {"frequency_cm-1": 425, "symmetry": "Au (∥ b)", "relative_intensity": 81, "raman_active": false, "kinetic_energy": "O 58%, Al 27%"}, {"frequency_cm-1": 434, "symmetry": "Bg", "relative_intensity": null, "raman_active": true, "kinetic_energy": "O 47%, Sc 26%, Al 20%"}, {"frequency_cm-1": 461, "symmetry": "Ag", "relative_intensity": null, "raman_active": true, "kinetic_energy": "O 51%, Al 36%"}, {"frequency_cm-1": 474, "symmetry": "Bg", "relative_intensity": null, "raman_active": true, "kinetic_energy": "O 73%"}, {"frequency_cm-1": 479, "symmetry": "Ag", "relative_intensity": null, "raman_active": true, "kinetic_energy": "O 76%, Al 20%"}, {"frequency_cm-1": 479, "symmetry": "Bg", "relative_intensity": null, "raman_active": true, "kinetic_energy": "O 66%, Ga 18%"}, {"frequency_cm-1": 481, "symmetry": "Bu (⊥ b)", "relative_intensity": 22, "raman_active": false, "kinetic_energy": "O 45%, Al 25%, Sc 25%"}, {"frequency_cm-1": 519, "symmetry": "Bu (⊥ b)", "relative_intensity": 19, "raman_active": false, "kinetic_energy": "O 76%, Al 17%"}, {"frequency_cm-1": 520, "symmetry": "Au (∥ b)", "relative_intensity": 9, "raman_active": false, "kinetic_energy": "Al 49%, O 48%"}, {"frequency_cm-1": 552, "symmetry": "Ag", "relative_intensity": null, "raman_active": true, "kinetic_energy": "O 81%"}, {"frequency_cm-1": 562, "symmetry": "Au (∥ b)", "relative_intensity": 6, "raman_active": false, "kinetic_energy": "O 97%"}, {"frequency_cm-1": 562, "symmetry": "Bg", "relative_intensity": null, "raman_active": true, "kinetic_energy": "O 59%, Al 31%"}, {"frequency_cm-1": 613, "symmetry": "Bu (⊥ b)", "relative_intensity": 69, "raman_active": false, "kinetic_energy": "O 67%, Al 32%", "motion": "stretches Al–O"}, {"frequency_cm-1": 641, "symmetry": "Bg", "relative_intensity": null, "raman_active": true, "kinetic_energy": "O 66%, Al 34%", "motion": "stretches Al–O"}, {"frequency_cm-1": 642, "symmetry": "Ag", "relative_intensity": null, "raman_active": true, "kinetic_energy": "O 86%"}, {"frequency_cm-1": 677, "symmetry": "Bg", "relative_intensity": null, "raman_active": true, "kinetic_energy": "O 79%, Al 19%", "motion": "stretches Al–O"}, {"frequency_cm-1": 685, "symmetry": "Bu (⊥ b)", "relative_intensity": 100, "raman_active": false, "kinetic_energy": "O 72%, Al 27%", "motion": "stretches Al–O"}, {"frequency_cm-1": 688, "symmetry": "Au (∥ b)", "relative_intensity": 10, "raman_active": false, "kinetic_energy": "O 75%, Al 24%", "motion": "stretches Al–O"}, {"frequency_cm-1": 695, "symmetry": "Au (∥ b)", "relative_intensity": 11, "raman_active": false, "kinetic_energy": "O 80%, Al 19%", "motion": "stretches Al–O"}, {"frequency_cm-1": 718, "symmetry": "Ag", "relative_intensity": null, "raman_active": true, "kinetic_energy": "O 71%, Al 29%", "motion": "stretches Al–O"}, {"frequency_cm-1": 727, "symmetry": "Bu (⊥ b)", "relative_intensity": 41, "raman_active": false, "kinetic_energy": "O 74%, Al 26%", "motion": "stretches Al–O"}, {"frequency_cm-1": 733, "symmetry": "Au (∥ b)", "relative_intensity": 8, "raman_active": false, "kinetic_energy": "O 91%", "motion": "stretches Al–O"}, {"frequency_cm-1": 739, "symmetry": "Ag", "relative_intensity": null, "raman_active": true, "kinetic_energy": "O 63%, Al 36%", "motion": "stretches Al–O"}, {"frequency_cm-1": 753, "symmetry": "Bg", "relative_intensity": null, "raman_active": true, "kinetic_energy": "O 72%, Al 27%", "motion": "stretches Al–O"}, {"frequency_cm-1": 776, "symmetry": "Bg", "relative_intensity": null, "raman_active": true, "kinetic_energy": "O 74%, Al 25%", "motion": "stretches Al–O"}, {"frequency_cm-1": 786, "symmetry": "Bu (⊥ b)", "relative_intensity": 19, "raman_active": false, "kinetic_energy": "O 77%, Al 22%", "motion": "stretches Al–O"}, {"frequency_cm-1": 809, "symmetry": "Au (∥ b)", "relative_intensity": 43, "raman_active": false, "kinetic_energy": "O 67%, Al 32%", "motion": "stretches Al–O"}, {"frequency_cm-1": 812, "symmetry": "Ag", "relative_intensity": null, "raman_active": true, "kinetic_energy": "O 82%, Al 16%", "motion": "stretches Al–O"}]}, "structure": {"cell": {"a": 9.406, "b": 8.906, "c": 5.142, "beta": 99.63}, "sites": [["Sc", "4e", 0, 0.0984, 0.25], ["Ga", "4e", 0, 0.7178, 0.25], ["Al", "8f", 0.19, 0.4106, 0.2968], ["O", "8f", 0.1105, 0.2637, 0.0979], ["O", "8f", 0.1184, 0.0947, 0.6336], ["O", "8f", 0.1367, 0.4226, 0.6148]], "relaxed_in": "r²SCAN", "starting_structure": "a calculated one from the Alexandria database"}, "ground_state": {"method": "r²SCAN", "program": "dft", "energy_above_hull_meV_per_atom": 64, "magnetic_order": "none"}, "notes_on_the_results": {"notes": ["The second strongest line, at 425 cm⁻¹, is 81% as strong as the strongest, so a small error could make them change places.", "The Born charges, as means over directions and each element's atoms, are 3.65 for Sc, 3.24 for Ga, 2.83 for Al and −2.09 for O. A line's dipole needn't follow from the mean Born charges, since their principal values run from −2.61 to −1.38 for O."]}, "run_times": {"this_property": ["r²SCAN DFPT Γ-point phonons, permittivity and Born charges with their ground state (20 atoms, 48 k-points, further k-points of its own for the field's response): 48 s on 16 vCPUs (Intel Xeon)."]}}